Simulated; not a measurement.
{"formula": "YTiRu2", "space_group": "P4/mmm", "property": "Bader charges", "method": {"name": "r²SCAN, with Bader's analysis of the density", "program": "our DFT code", "known_error": "In our tests on over 100 crystals, our DFT code's and VASP's mean charges of an element differed by 0.01 e in the median, and by about 0.3 e at most, in perchlorates, where our DFT code's match a calculation with all the electrons."}, "notes": ["A Bader charge is not an oxidation state: in a salt it's usually smaller, and in an alloy it also counts how the atoms share the space.", "Our own script averages the atoms' charges, and gives any maximum of the density on a bond between two like atoms of a non-metal or metalloid to those atoms.", "Electrons between the atoms, as in an electride, count as an atom's unless the density has a maximum there."], "values": {"mean_charges_e": {"Y": 1.47, "Ti": 1.43, "Ru": -1.45}, "mean_basin_volumes_Å3": {"Y": 13.9, "Ti": 9.7, "Ru": 21.9}}, "structure": {"cell": {"a": 3.19, "c": 6.622}, "sites": [["Y", "1a", 0, 0, 0], ["Ti", "1b", 0, 0, 0.5], ["Ru", "2h", 0.5, 0.5, 0.2815]], "relaxed_in": "r²SCAN", "starting_structure": "a calculated one from the Alexandria database"}, "ground_state": {"method": "r²SCAN", "program": "our DFT code", "energy_above_hull_meV_per_atom": 74, "magnetic_order": "none"}, "run_times": {"this_property": ["Our DFT code, r²SCAN single point with Bader charges (4 atoms, 3,150 k-points): 19 s on 4 vCPUs (Intel Xeon)."]}}